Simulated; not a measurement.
{"formula": "La6Co13Sb", "space_group": "I4/mcm", "property": "magnetic ground state among collinear orders", "method": {"name": "r²SCAN", "program": "dft", "known_error": "On metals of V to Ni other than oxides and halides in our tests, it told rightly whether a magnet has a net moment or is an antiferromagnet in 82 of 96, made strong magnets' net moments 14% too large on average, and gave moments to 13 of 22 that have no magnetic order. Its competing phases and elements may have used any of our builds. Put on one zero, their energies agreed within 0.13 meV per atom in nine of ten, but about one magnetic run in fifty ended in another state."}, "notes": ["The moments are spins alone, and a site's is that within a sphere whose radius is about 0.4 of its atom's shortest bond.", "A label such as La1 counts that element's sites, in the structure's order.", "The values with spin–orbit coupling rest on a further run, with no atom moved and the spins started along c. All the others leave it out.", "Moments that are too large can reverse the polarisation's sign, as they do in iron.", "r²SCAN puts the magnetic metals Cr, Fe and Co too low in energy beside many of their compounds, so one that has been made can seem unstable, most of all where that element is among its competing phases.", "In our tests r²SCAN made most magnetic metals' net moments too large, a few by over half. A weak moment can be several times too large, and even a large one may not be real."], "caution": "Some of these results are doubtful; see the notes after them.", "structure": {"cell": {"a": 7.975, "c": 23.832}, "sites": [["La", "8f", 0, 0, 0.1024], ["La", "16l", 0.1554, 0.6554, 0.1825], ["Co", "4d", 0, 0.5, 0], ["Co", "16k", 0.0635, 0.2103, 0], ["Co", "16l", 0.1128, 0.6128, 0.4139], ["Co", "16l", 0.1789, 0.6789, 0.0546], ["Sb", "4a", 0, 0, 0.25]], "relaxed_in": "r²SCAN", "starting_structure": "a calculated one from the Materials Project"}, "values": {"magnetic_order": "ferromagnetic", "kind_of_order_is_decided_in_this_method": true, "net_moment_μB_per_formula_unit": 20.39, "magnetisation_T": 0.63, "site_moments_μB": {"La1": -0.28, "La2": -0.03, "Co1": 1.55, "Co2": 1.81, "Co3": 1.89, "Co4": 1.84}, "spin_polarisation_at_fermi_level_percent": -40, "with_spin_orbit": {"sizes_of_spin_moments_μB": {"La": {"from": 0.03, "to": 0.27}, "Co": {"from": 1.55, "to": 1.89}}, "net_spin_moment_μB_per_formula_unit": 20.41}, "without_it_on_the_same_k_points": {"sizes_of_spin_moments_μB": {"La": {"from": 0.03, "to": 0.28}, "Co": {"from": 1.55, "to": 1.89}}, "net_spin_moment_μB_per_formula_unit": 20.42}, "list_of_orders": [{"order": "parallel spins", "energy_meV_per_magnetic_atom": 0}, {"order": "spins opposed in none of the Co1–Co2 pairs at 2.37 Å, none of the Co1–Co3 pairs at 2.41 Å, none of the Co2–Co4 pairs at 2.44 Å and all of the Co3–Co3 pairs at 8.02 Å", "energy_meV_per_magnetic_atom": 14.6}, {"order": "spins opposed in none of the Co1–Co2 pairs at 2.37 Å, half of the Co1–Co3 pairs at 2.41 Å, none of the Co2–Co4 pairs at 2.44 Å and all of the Co3–Co3 pairs at 8.02 Å", "energy_meV_per_magnetic_atom": 110}, {"order": "spins opposed in all of the Co1–Co2 pairs at 2.37 Å, all of the Co1–Co3 pairs at 2.41 Å, all of the Co2–Co4 pairs at 2.44 Å and none of the Co3–Co3 pairs at 8.02 Å (0.7 to 1.8 μB on Co)", "energy_meV_per_magnetic_atom": 205}]}, "ground_state": {"method": "r²SCAN", "program": "dft", "energy_above_hull_meV_per_atom": 16}, "notes_on_the_results": {"notes": ["By their coarse meshes of k-points, the list's energies can be several meV off.", "The polarisation is averaged over about 0.1 eV, and is negative since it favours the minority spin.", "The opposed moments on La are too small to count in the order's name, and over 0.5 μB they would make it ferrimagnetic.", "This is the lowest state found from 29 collinear starts. The list's distances and energies, per Co, are from rougher runs with fewer k-points, on the structure relaxed from parallel spins. With the two compared states relaxed and with the full k-points, the best other state lies 12.6 meV per Co higher. The list leaves out further states, from +195 up."]}}